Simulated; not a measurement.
{"formula": "CsLiZnTe2", "space_group": "I-4m2", "property": "band gap", "method": {"name": "HSE06, without phonons or spin–orbit coupling, but for the values that name the coupling", "program": "dft", "known_error": "In our tests on 150 semiconductors to which it gave 1 to 4 eV, HSE06 missed the measured gap by 0.3 eV on average, and was up to about 1 eV too narrow in ionic ones."}, "notes": ["The change that spin–orbit coupling makes to the gap is from HSE06 made self-consistent with it.", "In our tests on 16 gaps under 4 eV, HSE06 with the coupling was 0.2 eV narrower than measured on average, and it can be 1 eV narrower in an ionic crystal."], "values": {"band_gap_eV": 2.49, "gap_type": "direct", "valence_top_at": "Γ", "conduction_bottom_at": "Γ", "least_direct_gap_eV": 2.49, "band_gap_with_spin_orbit_eV": 2.19, "least_direct_gap_with_spin_orbit_eV": 2.19}, "structure": {"cell": {"a": 4.452, "c": 15.495}, "sites": [["Cs", "2a", 0, 0, 0], ["Li", "2c", 0, 0.5, 0.25], ["Zn", "2d", 0, 0.5, 0.75], ["Te", "4e", 0, 0, 0.3511]], "relaxed_in": "r²SCAN+rVV10", "starting_structure": "a calculated one, made by putting other elements into a structure from the Materials Project or the Crystallography Open Database and relaxing it with the learned potential PET-OMat"}, "ground_state": {"method": "r²SCAN+rVV10", "program": "dft", "energy_above_hull_meV_per_atom": 0, "band_gap_eV": 2.07, "band_gap_with_spin_orbit_eV": 1.81, "magnetic_order": "none"}, "run_times": {"this_property": ["HSE06 single point with band energies (5 atoms, 75 k-points, bands at 3 k-points): 9 s on 16 vCPUs (AMD EPYC 9R45).", "HSE06 single point (5 atoms, 32 k-points): 7 s on 16 vCPUs (AMD EPYC).", "HSE06+SOC single point (5 atoms, 32 k-points): 26 s on 16 vCPUs (Intel Xeon 6975P-C).", "Together these used 11 vCPU-minutes."]}}